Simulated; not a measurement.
{"formula": "C12H11Cl2N5O2", "space_group": "P-1", "property": "Bader charges", "method": {"name": "r²SCAN+rVV10, with Bader's analysis of the density", "program": "our DFT code", "known_error": "In our tests on over 100 crystals, our DFT code's and VASP's mean charges of an element differed by 0.01 e in the median, and by about 0.3 e at most, in perchlorates, where our DFT code's match a calculation with all the electrons."}, "notes": ["Sites are numbered by element in the order of the structure's list, and are given only where an element's atoms differ by 0.05 e or more.", "A Bader charge is not an oxidation state: in a salt it's usually smaller, and in an alloy it also counts how the atoms share the space.", "Our own script averages the atoms' charges, and gives any maximum of the density on a bond between two like atoms of a non-metal or metalloid to those atoms.", "The remaining notes are on the crystal's structure and ground state.", "In a crystal of molecules, the gap in r²SCAN+rVV10 was typically 35 to 45% narrower than by G₀W₀ in our tests."], "structure": {"cell": {"a": 5.921, "b": 8.228, "c": 14.34, "alpha": 99.48, "beta": 101.34, "gamma": 93.6}, "sites": [["C", "2i", 0.0395, 0.1615, 0.3816], ["C", "2i", 0.0798, 0.909, 0.276], ["C", "2i", 0.1076, 0.1675, 0.6964], ["C", "2i", 0.1313, 0.8603, 0.9126], ["C", "2i", 0.1391, 0.6384, 0.1654], ["C", "2i", 0.1511, 0.9156, 0.5928], ["C", "2i", 0.1534, 0.0751, 0.3169], ["C", "2i", 0.2016, 0.8202, 0.2064], ["C", "2i", 0.2226, 0.0807, 0.6318], ["C", "2i", 0.3472, 0.115, 0.9083], ["C", "2i", 0.3978, 0.4069, 0.1646], ["C", "2i", 0.4391, 0.5371, 0.6882], ["H", "2i", 0.0394, 0.1169, 0.1254], ["H", "2i", 0.0278, 0.4049, 0.8221], ["H", "2i", 0.1528, 0.7291, 0.8952], ["H", "2i", 0.1294, 0.6181, 0.0876], ["H", "2i", 0.1691, 0.296, 0.7246], ["H", "2i", 0.1398, 0.8955, 0.9899], ["H", "2i", 0.3005, 0.1371, 0.2983], ["H", "2i", 0.3692, 0.1418, 0.6123], ["H", "2i", 0.3418, 0.3527, 0.0886], ["H", "2i", 0.3278, 0.5427, 0.6198], ["H", "2i", 0.3994, 0.8892, 0.8355], ["O", "2i", 0.2359, 0.2028, 0.9557], ["O", "2i", 0.4758, 0.8027, 0.121], ["N", "2i", 0.3162, 0.5415, 0.2073], ["N", "2i", 0.316, 0.9511, 0.8838], ["N", "2i", 0.3654, 0.9046, 0.183], ["N", "2i", 0.4191, 0.5796, 0.3021], ["N", "2i", 0.446, 0.647, 0.7707], ["Cl", "2i", 0.135, 0.3659, 0.4296], ["Cl", "2i", 0.2945, 0.8088, 0.5125]], "relaxed_in": "r²SCAN+rVV10", "starting_structure": "a measured one from the Crystallography Open Database"}, "values": {"mean_charges_e": {"C": 0.49, "H": 0.13, "O": -1.03, "N": -0.97, "Cl": -0.21}, "charges_of_unlike_sites_e": {"C1": 0.09, "C2": 0.02, "C3": -0.01, "C4": 0.36, "C5": 0.38, "C6": 0.09, "C7": 0.03, "C8": 0.7, "C9": 0.04, "C10": 2.13, "C11": 1.03, "C12": 1.05, "H1": 0.04, "H2": 0.07, "H3": 0.04, "H4": 0.1, "H5": 0.06, "H6": 0.07, "H7": 0.11, "H8": 0.11, "H9": 0.2, "H10": 0.12, "H11": 0.5, "O1": -1.26, "O2": -0.79, "N1": -0.88, "N2": -1.32, "N3": -0.64, "N4": -0.73, "N5": -1.27}, "mean_basin_volumes_Å3": {"C": 8.8, "H": 5.8, "O": 15.4, "N": 13.8, "Cl": 28.9}}, "ground_state": {"method": "r²SCAN+rVV10", "program": "our DFT code", "energy_above_hull_meV_per_atom": 351, "magnetic_order": "none"}, "notes_on_the_results": {"notes": ["The basins leave out 3% of the cell, where the density is under 0.001 electrons per bohr³.", "The remaining notes are on the crystal's structure and ground state.", "Its volume ends 6% smaller than in the measured structure from which it began. The calculation leaves out thermal and zero-point expansion."]}, "run_times": {"this_property": ["Our DFT code, r²SCAN+rVV10 single point with Bader charges (64 atoms, 80 k-points): 63 s on 16 vCPUs (Intel Xeon)."]}}